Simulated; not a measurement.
{"formula": "NaTm(SO4)2", "space_group": "P2_1/m", "property": "Bader charges", "method": {"name": "r²SCAN, with Bader's analysis of the density", "program": "our DFT code", "known_error": "In our tests on ten compounds of lanthanides with 4f in the core, our DFT code's charge on the lanthanide was 0.03 to 0.08 e higher than VASP's, and no other element's differed by more."}, "notes": ["A Bader charge is not an oxidation state: in a salt it's usually smaller, and in an alloy it also counts how the atoms share the space.", "Our own script averages the atoms' charges, and gives any maximum of the density on a bond between two like atoms of a non-metal or metalloid to those atoms.", "The remaining notes are on the crystal's structure and ground state.", "Tm is calculated as trivalent, with its 4f electrons held in the core, so their moment and levels are left out. Its PAW file is pslibrary's, regenerated with an added f projector that was set by agreement with VASP.", "Tm's empty 4f level may really lie below the conduction band, and narrow the gap.", "The gap in r²SCAN is usually too narrow, unless a real 4f level lies inside it."], "structure": {"cell": {"a": 4.629, "b": 6.806, "c": 9.547, "beta": 97.4}, "sites": [["Na", "2e", 0.1234, 0.25, 0.3499], ["Tm", "2e", 0.1455, 0.25, 0.8215], ["S", "2e", 0.6367, 0.25, 0.0719], ["S", "2e", 0.6604, 0.25, 0.5938], ["O", "2e", 0.3153, 0.25, 0.0606], ["O", "2e", 0.3544, 0.25, 0.625], ["O", "2e", 0.6632, 0.25, 0.4423], ["O", "2e", 0.7056, 0.25, 0.9228], ["O", "4f", 0.1823, 0.5787, 0.3349], ["O", "4f", 0.24, 0.5749, 0.8527]], "relaxed_in": "r²SCAN", "starting_structure": "a calculated one from the Materials Project"}, "values": {"mean_charges_e": {"Na": 0.91, "Tm": 2.34, "S": 4.1, "O": -1.43}, "mean_basin_volumes_Å3": {"Na": 8.7, "Tm": 12.0, "S": 3.3, "O": 15.2}}, "ground_state": {"method": "r²SCAN", "program": "our DFT code", "energy_above_hull_meV_per_atom": 0, "magnetic_order_without_4f_moments": "none"}, "notes_on_the_results": {"notes": ["The remaining notes are on the crystal's structure and ground state.", "An estimate puts this formula's other structure higher. It rests on a stored DFT result in VASP's r²SCAN, shifted by a fit to the scale of our DFT code's r²SCAN. Only the shift depends on a structure that a learned potential relaxed."]}, "run_times": {"this_property": ["Our DFT code, r²SCAN single point with Bader charges (24 atoms, 126 k-points): 18 s on 16 vCPUs (AMD EPYC)."]}}